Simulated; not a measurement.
{"formula": "Mg14CuSb", "space_group": "P-6m2", "property": "orbital make-up of the electronic states", "method": {"name": "r²SCAN, with Löwdin's projections of the states", "program": "our DFT code", "known_error": "In our tests on 61 crystals, our DFT code and VASP agreed within 0.05 eV on a centre and 1 point on a share nine times in ten, but another choice of orbitals often changes a share by 10 to 60% of itself, and typically moves a centre by 0.1 eV, or by 0.3 for an early metal's d and 0.7 for a metal's p."}, "notes": ["Our DFT code projects the states on free atoms' orbitals, made orthogonal by Löwdin's method, and our own script averages over energy, so counts and shares are approximate.", "A shell's centre is the mean energy of the middle 80% of its filled states, over all its element's atoms, and its marks are the means around their 10% and 90% points. Its count includes its share of the bonds, so a formally empty shell has one too.", "Energies are from the Fermi level, and states are counted down to −12 eV, or −17 for Sb 5s and Sb 5p. A shell may have gaps between its marks, so its centre is a mean and needn't be a level. Weight in a distant band can pull a mark far out, and the centre too.", "Densities of states are of both spins, and are converged to about 5%, except beside narrow peaks and in dips. Those at the Fermi level are averaged over about 0.1 eV, so beside a steep edge they take in its tail.", "These states are calculated without spin–orbit coupling, which would split Sb 5p."], "caution": "Some of these results are doubtful; see the notes after them.", "values": {"filled_shells": {"Cu 3d": {"electrons_per_atom": 9.9, "centre_eV": -2.82, "lower_mark_eV": -3.2, "upper_mark_eV": -2.4}, "Sb 5s": {"electrons_per_atom": 1.9, "centre_eV": -9.78, "lower_mark_eV": -10.4, "upper_mark_eV": -4.2}, "Sb 5p": {"electrons_per_atom": 4.7, "centre_eV": -3.48, "lower_mark_eV": -5.6, "upper_mark_eV": -1.1}}, "states_at_the_fermi_level_per_eV_per_atom": 0.39, "mean_states_per_eV_per_atom_in_ranges_from_the_fermi_level": {"−1.5 to 0 eV": 0.36, "−0.3 to 0 eV": 0.38, "0 to 0.3 eV": 0.32, "0 to 1.5 eV": 0.4}, "shares_at_the_fermi_level_percent": {"Sb 5p": 8, "Cu 3d": 1, "the rest": 91}, "states_at_the_fermi_level_per_eV_per_atom_of_its_element": {"Cu 3d": 0.074, "Sb 5s": 0.018, "Sb 5p": 0.49}}, "structure": {"cell": {"a": 6.266, "c": 10.147}, "sites": [["Mg", "2g", 0, 0, 0.2515], ["Mg", "3j", 0.8352, 0.1648, 0], ["Mg", "3k", 0.8329, 0.1671, 0.5], ["Mg", "6n", 0.4979, 0.5021, 0.2391], ["Cu", "1c", "1/3", "2/3", 0], ["Sb", "1d", "1/3", "2/3", 0.5]], "relaxed_in": "r²SCAN", "starting_structure": "a calculated one from the Alexandria database"}, "ground_state": {"method": "r²SCAN", "program": "our DFT code", "energy_above_hull_meV_per_atom": 91, "magnetic_order": "none"}, "notes_on_the_results": {"notes": ["Within 1.5 eV of the Fermi level the density of states, per eV and atom and averaged over about 0.1 eV, is highest (0.46) at +0.70 eV. Within 1.5 eV of the Fermi level it is lowest (0.30) at −0.80 eV.", "The rest of the states lies in shells that aren't named, such as most elements' outer s, or in no orbital, as between the atoms. At the Fermi level it is so large that the named shells are a poor description. Most metals' empty p shells aren't projected on, so their neighbours' counts and shares take in part of that weight.", "The remaining notes are on the crystal's structure and ground state.", "Learned potentials relaxed some other structures of this formula and put them higher, and DFT didn't calculate them, so one may still be lower."]}, "run_times": {"this_property": ["Our DFT code, r²SCAN single point with density of states (16 atoms, 196 k-points, 1,008-point k-mesh for the density of states): 64 s on 16 vCPUs (Intel Xeon)."]}}